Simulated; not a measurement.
{"formula": "Hf2TiO6", "space_group": "P4_2/mnm", "property": "infrared spectrum", "method": {"name": "r²SCAN, from the harmonic vibrations at Γ and the Born charges", "program": "dft", "known_error": "In our tests of r²SCAN on 200 measured infrared and Raman lines of 41 crystals, half of the frequencies were within 1.6% and nine in ten within 7%, soft ones worst, but no intensity was compared with a measurement."}, "notes": ["By symmetry, the optical modes are 4A1g + 2B1g + 4B2g + 6Eg, seen in Raman spectra alone; 4A2u + 8Eu, seen in infrared spectra alone; and A1u + 2A2g + 5B1u + B2u, seen in neither.", "Only a few kinds of bond are examined in naming a mode's motion, so it may also stretch others.", "The lines are at their harmonic, transverse frequencies. Stability away from Γ wasn't calculated. Intensities are areas, averaged over directions and for a mole of the formula as it's written. A relative one has the largest as 100, and is null where symmetry forbids the line. Brackets give the direction of the field that is absorbed. Only the main shares of the kinetic energy are given.", "The values leave out spin–orbit coupling.", "The remaining notes are on the crystal's structure and ground state.", "In a wide-gap oxide of Ti, V, Nb, Ta, Mo or W, the gap in r²SCAN is typically 0 to 15% below the measured edge of absorption, by our tests."], "caution": "Some of these results are doubtful; see the notes after them.", "structure": {"cell": {"a": 4.756, "c": 9.4}, "sites": [["Hf", "4e", 0, 0, 0.3329], ["Ti", "2a", 0, 0, 0], ["O", "4f", 0.2956, 0.2956, 0], ["O", "8j", 0.3089, 0.3089, 0.3411]], "relaxed_in": "r²SCAN", "starting_structure": "a calculated one from the Alexandria database"}, "values": {"infrared_active_lines": 12, "strongest_line_cm-1": 183, "its_intensity_km_per_mol": 4760, "total_intensity_km_per_mol": 14633, "highest_polar_longitudinal_frequency_cm-1": 753, "lines": [{"frequency_cm-1": 69, "symmetry": "Eg", "relative_intensity": null, "raman_active": true, "kinetic_energy": "Hf 97%"}, {"frequency_cm-1": 75, "symmetry": "Eu (⊥ c)", "relative_intensity": 1, "raman_active": false, "kinetic_energy": "Hf 66%, Ti 33%"}, {"frequency_cm-1": 95, "symmetry": "B1u", "relative_intensity": null, "raman_active": false, "kinetic_energy": "Hf 89%"}, {"frequency_cm-1": 132, "symmetry": "B1g", "relative_intensity": null, "raman_active": true, "kinetic_energy": "O 100%"}, {"frequency_cm-1": 165, "symmetry": "Eg", "relative_intensity": null, "raman_active": true, "kinetic_energy": "Hf 97%"}, {"frequency_cm-1": 183, "symmetry": "Eu (⊥ c)", "relative_intensity": 100, "raman_active": false, "kinetic_energy": "O 80%, Hf 19%"}, {"frequency_cm-1": 201, "symmetry": "A2g", "relative_intensity": null, "raman_active": false, "kinetic_energy": "O 100%"}, {"frequency_cm-1": 215, "symmetry": "B2g", "relative_intensity": null, "raman_active": true, "kinetic_energy": "Hf 92%"}, {"frequency_cm-1": 215, "symmetry": "A1u", "relative_intensity": null, "raman_active": false, "kinetic_energy": "O 100%"}, {"frequency_cm-1": 220, "symmetry": "A1g", "relative_intensity": null, "raman_active": true, "kinetic_energy": "Hf 100%"}, {"frequency_cm-1": 232, "symmetry": "A2u (∥ c)", "relative_intensity": 100, "raman_active": false, "kinetic_energy": "O 81%, Hf 17%", "motion": "stretches Hf–O"}, {"frequency_cm-1": 262, "symmetry": "Eu (⊥ c)", "relative_intensity": 28, "raman_active": false, "kinetic_energy": "Ti 75%", "motion": "stretches Ti–O"}, {"frequency_cm-1": 277, "symmetry": "Eu (⊥ c)", "relative_intensity": 0, "raman_active": false, "kinetic_energy": "O 75%, Ti 16%"}, {"frequency_cm-1": 281, "symmetry": "Eg", "relative_intensity": null, "raman_active": true, "kinetic_energy": "O 98%"}, {"frequency_cm-1": 303, "symmetry": "Eu (⊥ c)", "relative_intensity": 2, "raman_active": false, "kinetic_energy": "Ti 57%, O 23%, Hf 20%"}, {"frequency_cm-1": 329, "symmetry": "B1u", "relative_intensity": null, "raman_active": false, "kinetic_energy": "Ti 69%, O 25%"}, {"frequency_cm-1": 333, "symmetry": "B2u", "relative_intensity": null, "raman_active": false, "kinetic_energy": "O 100%"}, {"frequency_cm-1": 349, "symmetry": "A2u (∥ c)", "relative_intensity": 11, "raman_active": false, "kinetic_energy": "Ti 87%", "motion": "stretches Ti–O"}, {"frequency_cm-1": 373, "symmetry": "B1g", "relative_intensity": null, "raman_active": true, "kinetic_energy": "O 100%"}, {"frequency_cm-1": 384, "symmetry": "Eu (⊥ c)", "relative_intensity": 3, "raman_active": false, "kinetic_energy": "O 98%", "motion": "stretches Ti–O and Hf–O"}, {"frequency_cm-1": 411, "symmetry": "B1u", "relative_intensity": null, "raman_active": false, "kinetic_energy": "O 98%", "motion": "stretches Hf–O"}, {"frequency_cm-1": 414, "symmetry": "A2g", "relative_intensity": null, "raman_active": false, "kinetic_energy": "O 100%"}, {"frequency_cm-1": 417, "symmetry": "Eg", "relative_intensity": null, "raman_active": true, "kinetic_energy": "O 98%", "motion": "stretches Hf–O"}, {"frequency_cm-1": 454, "symmetry": "Eu (⊥ c)", "relative_intensity": 53, "raman_active": false, "kinetic_energy": "O 90%", "motion": "stretches Hf–O"}, {"frequency_cm-1": 456, "symmetry": "Eg", "relative_intensity": null, "raman_active": true, "kinetic_energy": "O 99%", "motion": "stretches Hf–O and Ti–O"}, {"frequency_cm-1": 495, "symmetry": "A1g", "relative_intensity": null, "raman_active": true, "kinetic_energy": "O 100%", "motion": "stretches Hf–O and Ti–O"}, {"frequency_cm-1": 504, "symmetry": "Eg", "relative_intensity": null, "raman_active": true, "kinetic_energy": "O 99%", "motion": "stretches Hf–O"}, {"frequency_cm-1": 509, "symmetry": "Eu (⊥ c)", "relative_intensity": 10, "raman_active": false, "kinetic_energy": "O 99%", "motion": "stretches Hf–O"}, {"frequency_cm-1": 524, "symmetry": "A2u (∥ c)", "relative_intensity": 0, "raman_active": false, "kinetic_energy": "O 99%", "motion": "stretches Hf–O"}, {"frequency_cm-1": 544, "symmetry": "B2g", "relative_intensity": null, "raman_active": true, "kinetic_energy": "O 99%", "motion": "stretches Ti–O and Hf–O"}, {"frequency_cm-1": 621, "symmetry": "A1g", "relative_intensity": null, "raman_active": true, "kinetic_energy": "O 100%", "motion": "stretches Hf–O"}, {"frequency_cm-1": 632, "symmetry": "B1u", "relative_intensity": null, "raman_active": false, "kinetic_energy": "O 95%", "motion": "stretches Hf–O"}, {"frequency_cm-1": 666, "symmetry": "B2g", "relative_intensity": null, "raman_active": true, "kinetic_energy": "O 92%", "motion": "stretches Hf–O"}, {"frequency_cm-1": 714, "symmetry": "B1u", "relative_intensity": null, "raman_active": false, "kinetic_energy": "O 80%, Ti 18%", "motion": "stretches Ti–O and Hf–O"}, {"frequency_cm-1": 737, "symmetry": "A1g", "relative_intensity": null, "raman_active": true, "kinetic_energy": "O 100%", "motion": "stretches Hf–O and Ti–O"}, {"frequency_cm-1": 745, "symmetry": "A2u (∥ c)", "relative_intensity": 0, "raman_active": false, "kinetic_energy": "O 100%", "motion": "stretches Hf–O"}, {"frequency_cm-1": 806, "symmetry": "B2g", "relative_intensity": null, "raman_active": true, "kinetic_energy": "O 100%", "motion": "stretches Hf–O"}]}, "ground_state": {"method": "r²SCAN", "program": "dft", "energy_above_hull_meV_per_atom": 50, "magnetic_order": "none"}, "notes_on_the_results": {"notes": ["The second strongest line, at 232 cm⁻¹, is 100% as strong as the strongest, so a small error could make them change places.", "The Born charges, as means over directions and each element's atoms, are 5.82 for Hf, 6.05 for Ti and −2.95 for O. A line's dipole needn't follow from the mean Born charges, since their principal values run from −4.59 to −1.32 for O."]}, "run_times": {"this_property": ["r²SCAN DFPT Γ-point phonons, permittivity and Born charges with their ground state (18 atoms, 75 k-points, further k-points of its own for the field's response): 49 s on 16 vCPUs (AMD EPYC)."]}}